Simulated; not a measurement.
{"formula": "CaY3Ru", "space_group": "C2/m", "property": "relaxed structure and formation energy", "method": {"name": "r²SCAN", "program": "dft", "known_error": "On alloys and other crystals with few anions or none in our tests, it missed measured formation enthalpies by 0.05 eV per atom and volumes by 1.5% on average. Its competing phases and elements may have used any of our builds. Put on one zero, their energies agreed within 0.13 meV per atom in nine of ten, but about one magnetic run in fifty ended in another state."}, "notes": ["A learned potential took the relaxation's first steps, and DFT finished it. No distortion of lower symmetry was looked for, except any that an order of spins or orbitals brings, so the crystal may be unstable against one.", "The hull is built from a list of measured and predicted phases of these elements, in the same method. Most of those were relaxed by a learned potential and then loosely by DFT, which in a few left the potential's cell as it was.", "In our tests the cohesive energies of 22 transition metals missed by 0.4 eV per atom on average, and a compound carries its elements' errors in proportion.", "The states at the Fermi level are averaged over about 0.1 eV.", "A label such as Y1 counts that element's sites, in the structure's order.", "The formation energy is relative to fcc Ca, hcp Y (ferromagnetic in r²SCAN, unlike the real metal; the moments lower that metal by about 40 meV per Y atom) and hcp Ru.", "Our list of phases has no other structure of this formula, so none was compared."], "caution": "Some of these results are doubtful; see the notes after them.", "values": {"formation_energy_eV_per_atom": -0.157, "energy_above_hull_meV_per_atom": 78, "cohesive_energy_eV_per_atom": 4.31, "band_gap_eV": 0.0, "states_at_fermi_level_per_eV_per_atom": 0.72, "unenhanced_sommerfeld_coefficient_mJ_per_K2_per_mol_of_atoms": 1.69, "density_g_per_cm3": 4.46, "volume_Å3_per_atom": 30.36, "magnetic_order": "ferromagnetic", "kind_of_order_is_decided_in_this_method": false, "net_moment_μB_per_formula_unit": 0.8, "dimensions_of_bonding": 3, "is_polar": false, "nearest_neighbours_Å": {"Y–Ru": 2.76, "Ca–Ca": 3.45}, "neighbours": {"Ca": "3 Ca (1 at 3.45 and 2 at 3.89 Å), 9 Y at 3.59 to 4.26 Å and 1 Ru at 3.98 Å", "Y1": "3 Ru (2 at 2.76 and 1 at 3.33 Å, the nearest two 90° apart), 8 Y at 3.51 to 3.66 Å and 1 Ca at 3.75 Å", "Y2": "3 Ru (2 at 2.90 and 1 at 3.38 Å, the nearest two 84° apart), 8 Y at 3.44 to 3.89 Å and 4 Ca (2 at 4.00 and 2 at 4.26 Å)", "Y3": "2 Ru at 2.84 Å (87° apart), 5 Y at 3.44 to 3.75 Å and 4 Ca (2 at 3.59 and 2 at 3.74 Å)", "Ru": "8 Y (6 at 2.76 to 2.90 and 2 at 3.33 to 3.38 Å)"}, "shortest_distances_of_other_pairs_Å": {"Ru–Ru": 3.89}, "lowest_mixture_of_other_formulas": [{"formula": "Y3Ru", "space_group": "Pnma", "share_of_atoms": 0.8, "formation_energy_eV_per_atom": -0.293, "structure_is_from": "the Materials Project"}, {"formula": "Ca", "share_of_atoms": 0.2}], "energy_above_that_mixture_meV_per_atom": 78}, "structure": {"cell": {"a": 18.846, "b": 3.895, "c": 8.359, "beta": 98.21}, "sites": [["Ca", "4i", 0.0118, 0, 0.2087], ["Y", "4i", 0.2108, 0, 0.3361], ["Y", "4i", 0.3322, 0, 0.0308], ["Y", "4i", 0.4005, 0, 0.4348], ["Ru", "4i", 0.1932, 0, 0.7263]], "relaxed_in": "r²SCAN", "before_relaxation": {"source": "a calculated one from the Alexandria database", "space_group": "C2/m", "cell": {"a": 18.468, "b": 3.879, "c": 8.59, "beta": 100.77}, "sites": [["Ca", "4i", 0.0058, 0, 0.2053], ["Y", "4i", 0.21, 0, 0.3349], ["Y", "4i", 0.3311, 0, 0.0228], ["Y", "4i", 0.3989, 0, 0.4363], ["Ru", "4i", 0.1933, 0, 0.7482]]}}, "notes_on_the_results": {"notes": ["A rougher run with slight opposed spins ended close enough in energy to parallel spins that those may not be the lowest, so the kind of order isn't decided.", "DFT often gives a metal weak moments that the real one lacks, so this one's may not be real."]}, "run_times": {"relaxation_and_ground_state": ["The learned potential PET-MAD, first guess at the structure, which DFT may not use (10 atoms): 11 s on 4 vCPUs (AMD EPYC).", "r²SCAN single point, 2 runs (10 atoms): 21 s (120 k-points, light settings) and 2.4 min (36 k-points, spin-polarised) on 4 vCPUs (Intel Xeon).", "r²SCAN single point, 11 runs (10 atoms): from 19 s to 89 s (both of those: 120 k-points, spin-polarised, light settings) on 16 vCPUs, summing to 8.7 min.", "r²SCAN relaxation, 2 runs (10 atoms, 144 k-points): 26 s (7 steps) and 70 s (spin-polarised, 6 steps) on 16 vCPUs (Intel Xeon).", "r²SCAN single point with band energies (10 atoms, 360 k-points, bands at 225 k-points, spin-polarised): 2.1 min on 16 vCPUs (Intel Xeon).", "Together these used 3.5 vCPU-hours."]}}